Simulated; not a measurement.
{"formula": "La2OI3", "space_group": "C2/m", "property": "one free layer's structure and bands, and the energy to peel it off the crystal", "method": {"name": "r²SCAN+rVV10, with HSE06 for the gap that is marked so", "program": "dft", "known_error": "In our tests its exfoliation energies lay within the wide scatter of measurements for three crystals and 35% under the one measurement for a fourth, the gaps of 11 monolayers were on average a fifth narrower than tunnelling spectra give on a substrate (which itself narrows them), and the ionisation energies of three dichalcogenides were within 0.15 eV of the usual values on a substrate, so that with the narrow gaps their affinities came out 0.4 to 0.6 eV too large, while wide-gap BN's ionisation energy was 1.5 eV too small. Those tests were all without HSE06."}, "notes": ["Here k is in the reciprocal vectors of the layer's cell.", "The layer's other figures leave out spin–orbit coupling.", "The shortest contact between the crystal's layers is I–I.", "The layer was relaxed with about 14 Å of vacuum between its images, keeping its symmetry, and wasn't tested for distortions or unstable vibrations. Its cell is converged to about 0.3% by its stress, with any steps made between relaxations in fixed cells.", "The space group and the ground state are the bulk crystal's, as are the sizes of the errors in the later notes, though their warnings about the method hold for the layer too."], "caution": "Some of these results are doubtful; see the notes after them.", "values": {"exfoliation_energy_meV_per_Å2": 14.3, "exfoliation_energy_meV_per_atom": 54, "layer_band_gap_eV": 0.97, "layer_gap_is_direct": false, "layer_least_direct_gap_eV": 1.08, "layer_valence_top_at": "k = (0.5, 0)", "layer_conduction_bottom_at": "Γ", "layer_band_gap_hse06_eV": 1.29, "layer_band_gap_with_spin_orbit_eV": 0.97, "layer_ionisation_energy_eV": 4.21, "layer_electron_affinity_eV": 3.24, "layer_magnetic_order": "none", "layer_thickness_between_outermost_nuclei_Å": 6.52, "layer_strain_when_freed_percent": {"least": -0.3, "greatest": -0.1}, "layer_spacing_in_the_crystal_Å": 8.89, "shortest_contact_between_layers_Å": 3.94}, "structure": {"free_layer": {"layer_group_in_its_standard_setting": "c2/m11", "cell": {"a": 4.235, "b": 10.893, "gamma": 101.21}, "columns": ["element", "x", "y", "height_Å"], "atoms": [["La", 0.4973, 0.9946, -1.71], ["La", 0.1344, 0.2688, -0.119], ["La", 0.8656, 0.7312, 0.119], ["La", 0.5027, 0.0054, 1.71], ["O", 0.5803, 0.1606, -0.052], ["O", 0.4197, 0.8394, 0.052], ["I", 0.0892, 0.1784, -3.258], ["I", 0.8997, 0.7994, -3.093], ["I", 0.7322, 0.4644, -1.675], ["I", 0.2678, 0.5356, 1.675], ["I", 0.1003, 0.2006, 3.093], ["I", 0.9108, 0.8216, 3.258]], "relaxed_in": "r²SCAN+rVV10"}, "bulk_crystal": {"cell": {"a": 18.62, "b": 4.247, "c": 11.925, "beta": 121.02}, "sites": [["La", "4i", 0.0745, 0, 0.4556], ["La", "4i", 0.3728, 0, 0.2267], ["O", "4i", 0.0764, 0, 0.6617], ["I", "4i", 0.1618, 0, 0.0128], ["I", "4i", 0.2718, 0, 0.3815], ["I", "4i", 0.452, 0, 0.7732]], "relaxed_in": "r²SCAN+rVV10", "starting_structure": "a calculated one from the Alexandria database"}}, "ground_state": {"method": "r²SCAN+rVV10", "program": "dft", "energy_above_hull_meV_per_atom": 61, "magnetic_order": "none"}, "notes_on_the_results": {"notes": ["Where the edges lie is less sure than the gap, since other valleys may come close.", "In HSE06, by the DFT code, at the same positions and without spin–orbit coupling, the layer's gap is 1.29 eV, indirect by 0.28 eV. The crystal's gap in HSE06 is 1.08 eV.", "In the DFT code's r²SCAN+rVV10, the layer's gap is 0.97 eV with spin–orbit coupling and 0.97 eV without.", "The remaining notes are on the crystal's structure and ground state.", "At its size, the gap in r²SCAN+rVV10 is typically 20 to 40% too narrow, by our tests, and can be under half the real one."]}, "run_times": {"this_property": ["r²SCAN+rVV10 single point, 11 runs (12 atoms, 120 k-points): 13 to 39 s each on 16 vCPUs, summing to 4.9 min.", "r²SCAN+rVV10 single point, 3 runs (12 atoms): from 32 s (12 k-points) to 72 s (24 k-points, cell with vacuum) on 4 vCPUs (Intel Xeon), summing to 2.4 min.", "r²SCAN+rVV10 relaxation in a fixed cell, 4 runs (12 atoms, 24 k-points, cell with vacuum): from 9 s (4 steps) to 28 s (5 steps) on 16 vCPUs, summing to 78 s.", "r²SCAN+rVV10 single point with band energies, 6 runs (12 atoms, 24 k-points, cell with vacuum): from 14 s (bands at 30 k-points) to 60 s (bands at 65 k-points) on 16 vCPUs, summing to 3.9 min.", "HSE06 single point with band energies, 2 runs (12 atoms, bands at 5 k-points): 46 s (48 k-points) and 73 s (12 k-points, cell with vacuum) on 32 vCPUs (Intel Xeon).", "r²SCAN+rVV10+SOC single point with band energies (12 atoms, 12 k-points, bands at 11 k-points): 52 s on 16 vCPUs (Intel Xeon).", "Together these used 4.1 vCPU-hours."]}}